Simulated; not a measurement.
{"formula": "Ba2RhAg", "space_group": "R3m", "property": "orbital make-up of the electronic states", "method": {"name": "r²SCAN+rVV10, with Löwdin's projections of the states", "program": "our DFT code", "known_error": "In our tests on 61 crystals, our DFT code and VASP agreed within 0.05 eV on a centre and 1 point on a share nine times in ten, but another choice of orbitals often changes a share by 10 to 60% of itself, and typically moves a centre by 0.1 eV, or by 0.3 for an early metal's d and 0.7 for a metal's p."}, "notes": ["Our DFT code projects the states on free atoms' orbitals, made orthogonal by Löwdin's method, and our own script averages over energy, so counts and shares are approximate.", "A shell's centre is the mean energy of the middle 80% of its filled states, over all its element's atoms, and its marks are the means around their 10% and 90% points. Its count includes its share of the bonds, so a formally empty shell has one too.", "Energies are from the Fermi level, and states are counted down to −12 eV, or −17 for Ba 5p. A shell may have gaps between its marks, so its centre is a mean and needn't be a level. Weight in a distant band can pull a mark far out, and the centre too.", "Densities of states are of both spins, and are converged to about 5%, except beside narrow peaks and in dips. Those at the Fermi level are averaged over about 0.1 eV, so beside a steep edge they take in its tail.", "The rest of the states lies in shells that aren't named, such as most elements' outer s, or in no orbital, as between the atoms. Most metals' empty p shells aren't projected on, so their neighbours' counts and shares take in part of that weight.", "The empty d shell of Ba is projected on for the shares, and not for the counts.", "The d shell of Ba is wide enough to take in part of the neighbours' states, so its weight at the Fermi level can be too high.", "These states are calculated without spin–orbit coupling, which would split Ba 5p."], "structure": {"cell": {"a": 4.605, "c": 24.864}, "sites": [["Ba", "3a", 0, 0, 0], ["Ba", "3a", 0, 0, 0.1619], ["Rh", "3a", 0, 0, 0.414], ["Ag", "3a", 0, 0, 0.7477]], "relaxed_in": "r²SCAN+rVV10", "starting_structure": "a calculated one from the Alexandria database"}, "values": {"filled_shells": {"Ba 5p": {"electrons_per_atom": 6.0, "centre_eV": -13.96, "lower_mark_eV": -14.1, "upper_mark_eV": -13.8}, "Rh 4d": {"electrons_per_atom": 8.9, "centre_eV": -1.32, "lower_mark_eV": -2.8, "upper_mark_eV": -0.7}, "Ag 4d": {"electrons_per_atom": 9.8, "centre_eV": -4.9, "lower_mark_eV": -5.2, "upper_mark_eV": -4.1}}, "states_at_the_fermi_level_per_eV_per_atom": 0.27, "mean_states_per_eV_per_atom_in_ranges_from_the_fermi_level": {"−1.5 to 0 eV": 1.48, "−0.3 to 0 eV": 1.16, "0 to 0.3 eV": 0.21, "0 to 1.5 eV": 0.81}, "shares_at_the_fermi_level_percent": {"Ba 5d": 37, "Rh 4d": 25, "Ag 4d": 5, "the rest": 33}, "states_at_the_fermi_level_per_eV_per_atom_of_its_element": {"Ba 5d": 0.2, "Rh 4d": 0.27, "Ag 4d": 0.05}}, "ground_state": {"method": "r²SCAN+rVV10", "program": "our DFT code", "energy_above_hull_meV_per_atom": 66, "magnetic_order": "none"}, "notes_on_the_results": {"notes": ["Within 1.5 eV of the Fermi level the density of states, per eV and atom and averaged over about 0.1 eV, is highest (3.75) at the lower end of that range. Within 1.5 eV of the Fermi level it is lowest (0.15) at +0.10 eV."]}, "run_times": {"this_property": ["Our DFT code, r²SCAN+rVV10 single point with density of states, 2 runs (4 atoms, 9×9×9 k-mesh, 17×17×17 k-mesh for the density of states): 57 to 63 s each on 16 vCPUs (Intel Xeon).", "Of these, the runs added for the analysis of the shells (methods run: r²SCAN+rVV10) used 15 vCPU-minutes.", "Of these, the runs added for the analysis of the Fermi level (methods run: r²SCAN+rVV10) used 17 vCPU-minutes.", "A calculation may also rest on runs that weren't added for it."]}}